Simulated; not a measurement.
{"title": "In(CH₃)₃(g) → In(CH₃)₂* + CH₃*, at an adatom and the nearest rest atom (bare In and bare N) on InN(000-1)-2×2 with In adatoms", "sort": "dissociative adsorption", "process": "epitaxy on InN from the vapour, or its doping, pretreatment or contamination", "equation": "In(CH₃)₃(g) → In(CH₃)₂* + CH₃*", "surface": "InN(000-1)-2×2 with In adatoms: the face that ends in N, with one adatom over a hollow and one rest atom in each 2×2 unit. It is clean. The site is an adatom and the nearest rest atom (In and N), which are bare. In the equation, * marks a group on the surface.", "molecules": ["trimethylindium"], "series": [{"series": "dissociative adsorption, as the crystal changes (reaction: In(CH₃)₃(g) → In(CH₃)₂* + CH₃*; face: (000-1)-2×2 with metal adatoms; cover of the other sites: none; site: an adatom and the nearest rest atom)", "what_changes": "the crystal", "here": "InN, at an adatom and the nearest rest atom (bare In and bare N)"}, {"series": "dissociative adsorption, as the face changes (reaction: In(CH₃)₃(g) → In(CH₃)₂* + CH₃*; crystal: InN; cover of the other sites: none)", "what_changes": "the face", "here": "(000-1)-2×2 with metal adatoms, at an adatom and the nearest rest atom (bare In and bare N)"}, {"series": "dissociative adsorption, as the reaction changes (crystal: InN; face: (000-1)-2×2 with metal adatoms; cover of the other sites: none; at an adatom and the nearest rest atom (bare In and bare N))", "what_changes": "the reaction", "here": "In(CH₃)₃(g) → In(CH₃)₂* + CH₃*"}], "method": {"slab": "The slab has 8 atomic layers, and was built at the bulk's r²SCAN+rVV10 lattice constants. Its lowest two layers are held, as is the underside's ending of H on three dangling bonds in four and NH₃ on the fourth. The top's reconstruction and cover were chosen, and weren't tested against others. For this record DFT relaxed all but the 45 held atoms of the slab's 120 (In₅₁N₅₁H₁₈), in a periodic cell of 12.25 by 12.25 Å at 120° (1.30 nm²) that is 30 Å high.", "dft": "Plane-wave PAW DFT in our DFT code, with a cutoff of 510 eV (around which the plane waves fade out), a 2×2 mesh of k-points shifted from Γ by 0.5 and 0.5 of a step, Gaussian smearing of 0.02 eV and a dipole correction. Each gas is one molecule in a box, at the same cutoff. Structures were converged on r²SCAN+rVV10's own forces, to 0.03 eV/Å unless a doubt says otherwise, by our optimiser, in which a learned potential only chooses the next point. Each energy is then a single point with a search for lower electronic states, magnetic ones included. The values in HSE06-D3(BJ), rev-vdW-DF2 and RPBE are such single points on r²SCAN+rVV10's structures, and not those methods' own minima or saddles. RPBE has no dispersion term, so can put a state that dispersion binds, as it does a large adsorbed molecule, far too high.", "search": "Paths were searched with the potential PET-MAD (PET-MAD-S 1.6, learned from r²SCAN without spin), with D3(BJ) added. From 2 choices of reacting atoms it relaxed 97 poses with the bonds half made, tried to climb from 10 of them to saddles, and drove the bonds from 10 other starts, and found 5 paths, repeats included. The choices were of these sorts: In(CH₃)₂ goes to the In adatom and CH₃ to the N rest atom; In(CH₃)₂ goes to the N rest atom and CH₃ to the In adatom. 2 of the lowest paths were then tried in DFT. The record gives one that runs downhill from the gas if there is one, and otherwise the lowest, preferring those without side reactions. A lower path, or another reaction altogether, may exist. Any barrier between the gas and the path's start wasn't searched for in DFT.", "warnings": "The optimiser's points go through the program's interface for dynamics, which can warn of a trajectory's energy whenever the search jumps to an unrelated structure. A real change of electronic state at a given structure shows against its single point, and is then listed as a doubt."}, "known_errors": ["This sort of step missed our check against measurements. Against 3 measured activation energies of hydrides' and HCl's sticking on Si(001) and Ge(001), with zero-point terms added and the lowest of our mechanisms for each, r²SCAN+rVV10 was off by 0.33 eV on average (98% of their mean size), and too low in each. On the same structures the error was 0.26 eV (77%) in HSE06-D3(BJ), 0.21 eV (62%) in rev-vdW-DF2, 0.19 eV (57%) in RPBE. An apparent activation energy of sticking is only a rough measure of the saddle's energy from the gas.", "In 94 random steps of this kind, a second search with two to four times the tries found a path more than 0.1 eV lower, or one with no barrier, in 6, where barriers averaged 1.0 eV. Six slower ones hadn't ended, and neither search can find a mechanism that wasn't among its routes.", "On our structures, mostly of non-metals, VASP's single points repeated 133 of r²SCAN+rVV10's barriers to 0.008 eV on average (1% of their mean size), and 159 reaction energies to 0.012 eV (1%). A finer k-mesh moved such values by under 0.01 eV on average (under 1%), and by 0.17 eV at most.", "Energies are electronic ones, extrapolated to no smearing, with no zero-point, thermal or entropy terms and no spin–orbit coupling. They hold for this slab and coverage, and the slab's size wasn't varied for this case."], "reacting_bonds": {"site_and_mechanism": "In(CH₃)₂ goes to the N rest atom and CH₃ to the In adatom", "bonds_to_form": ["In121–N3", "C122–In119"], "bonds_to_break": ["In121–C122"]}, "outcome": "No barrier was found along this path. DFT followed it downhill to the reacted state. It starts 2.56 eV below the reactants apart, with the gas's nearest atom 2.2 Å from one of the surface's. That took a rough scan of the bonds' lengths out of a shallow minimum, which rose by no more than 0.01 eV.", "values": [{"quantity": "barrier from the path's start to its end", "definition": "No saddle was found, in r²SCAN+rVV10. The other methods didn't test that.", "eV": {"r²SCAN+rVV10": 0.0}}, {"quantity": "adsorption energy", "definition": "The energy of the path's start less that of the reactants apart. It's negative where the gas binds, before it reacts. Only places near the reacting sites were searched.", "eV": {"r²SCAN+rVV10": -2.56, "HSE06-D3(BJ)": -2.8, "rev-vdW-DF2": -1.91, "RPBE": -0.68}, "agreement": "The slab's 3 methods with dispersion agree on the sign, and span 0.89 eV, or 35% of r²SCAN+rVV10's value. RPBE, without dispersion, has the same sign as r²SCAN+rVV10."}, {"quantity": "reaction energy", "definition": "The energy of the path's end less that of the reactants apart. It's negative where the step releases energy. The product is the minimum in which this path ends, and may not be the lowest.", "eV": {"r²SCAN+rVV10": -3.35, "HSE06-D3(BJ)": -3.69, "rev-vdW-DF2": -2.88, "RPBE": -1.97}, "agreement": "The slab's 3 methods with dispersion agree on the sign, and span 0.81 eV, or 24% of r²SCAN+rVV10's value. RPBE, without dispersion, has the same sign as r²SCAN+rVV10."}], "states": {"about": "All of these are r²SCAN+rVV10's, unless a key names another method. An atom's number is its place in the cell, and a bonded neighbour is any atom within about 1.3 times the sum of the covalent radii, which at a saddle can be a mere contact. Energies count from the surface before the step, with any arriving gas far away. Stiff vibrations are the harmonic ones above 1300 cm⁻¹, of the atoms around the reacting bonds alone. A slab's gap and edges are those of the whole thin slab at its k-points, surface states and underside included, so they aren't the material's own. Those points omit Γ, so they can overstate even the slab's gap, and serve only to compare states. Where a molecule has no bound empty level, its LUMO is a state of its box. The dipole is the whole cell's, and is positive where its positive end is on top.", "in_order": [{"state": "the surface before the step", "is": "a minimum", "bonded_neighbours_Å": {"N3": "In15 2.07, In17 2.07, In13 2.07", "In119": "N10 2.21, N6 2.21, N7 2.21"}, "bader_charges_e": {"N3": -1.46, "In119": 1.24}, "gap_eV": {"r²SCAN+rVV10": 0.55, "HSE06-D3(BJ)": 0.95}, "band_edges_from_the_vacuum_eV": {"r²SCAN+rVV10": {"highest_filled": -4.68, "lowest_empty": -4.13}, "HSE06-D3(BJ)": {"highest_filled": -4.74, "lowest_empty": -3.79}}, "dipole_e_Å": -0.01}, {"state": "the arriving gas", "is": "a molecule of InC₃H₉", "lengths_Å": {"In121–C122": 2.17}, "stiff_vibrations_per_cm": [1450, 1454, 3031, 3106, 3128], "bonded_neighbours_Å": {"In121": "C130 2.17, C126 2.17, C122 2.17", "C122": "H124 1.09, H125 1.09, H123 1.09, In121 2.17"}, "bader_charges_e": {"In121": 1.23, "C122": -0.38}, "homo_lumo_gap_eV": {"r²SCAN+rVV10": 4.76, "HSE06-D3(BJ)": 5.4}}, {"state": "the path's start", "is": "a minimum", "energy_eV": -2.56, "lengths_Å": {"In121–N3": 2.17, "C122–In119": 2.7, "In121–C122": 2.25}, "stiff_vibrations_per_cm": [1443, 1453, 2973, 3101, 3146], "bonded_neighbours_Å": {"N3": "In15 2.15, In17 2.15, In13 2.15, In121 2.17", "In119": "N10 2.19, N6 2.24, N7 2.24, C122 2.70", "In121": "N3 2.17, C122 2.25, C126 2.25, C130 2.25", "C122": "H124 1.09, H123 1.09, H125 1.09, In121 2.25, In119 2.70"}, "bader_charges_e": {"N3": -1.53, "In119": 1.37, "In121": 1.38, "C122": -0.43, "sum over the atoms from the gas": 0.13}, "gap_eV": {"r²SCAN+rVV10": 0.72, "HSE06-D3(BJ)": 1.21}, "dipole_e_Å": 0.26, "other_bonds_since_the_reactants": "In118–C126 and In120–C130 formed"}, {"state": "the path's end", "is": "a minimum", "energy_eV": -3.35, "lengths_Å": {"In121–N3": 2.1, "C122–In119": 2.16, "In121–C122": 4.0}, "stiff_vibrations_per_cm": [1450, 1452, 3047, 3136, 3140], "bonded_neighbours_Å": {"N3": "In121 2.10, In15 2.14, In13 2.14, In17 2.17", "In119": "C122 2.16, N10 2.25, N6 2.31, N7 2.31", "In121": "N3 2.10, C130 2.17, C126 2.17", "C122": "H124 1.09, H125 1.09, H123 1.09, In119 2.16"}, "bader_charges_e": {"N3": -1.54, "In119": 1.41, "In121": 1.33, "C122": -0.36, "sum over the atoms from the gas": 0.19}, "gap_eV": {"r²SCAN+rVV10": 0.55, "HSE06-D3(BJ)": 1.03}, "dipole_e_Å": 0.04}]}, "structures": {"about": "Positions in Å of the reacting groups and the atoms that hold them, with the vacuum along +z. The slab is periodic in its plane, so two bonded atoms may be printed a cell apart. The minima and saddles are r²SCAN+rVV10's.", "the path's start": "N3 1.02 1.77 17.80; N6 4.00 3.67 17.78; N7 1.17 5.30 17.78; N10 4.01 6.94 17.77; In13 2.00 0.07 16.91; In15 -0.94 1.77 16.91; In17 2.00 3.47 16.91; In118 -3.10 1.77 18.94; In119 3.08 5.34 18.94; In120 3.08 -1.80 18.94; In121 1.02 1.78 19.98; C122 2.08 3.60 20.75; H123 1.45 4.37 20.31; H124 2.15 3.73 21.83; H125 3.06 3.44 20.31; C126 -1.09 1.77 20.74; H127 -1.44 0.84 20.29; H128 -1.25 1.78 21.82; H129 -1.44 2.71 20.29; C130 2.08 -0.06 20.74; H131 2.17 -0.19 21.81; H132 1.44 -0.82 20.29; H133 3.06 0.12 20.27", "the path's end": "N3 1.03 1.79 17.68; N6 3.99 3.66 17.82; N7 1.18 5.28 17.82; N10 3.99 6.91 17.81; In13 2.01 0.06 16.88; In15 -0.95 1.78 16.88; In17 2.04 3.54 16.88; In118 -3.09 1.79 18.91; In119 3.08 5.34 19.13; In120 3.10 -1.78 18.91; In121 1.09 1.88 19.77; C122 2.94 5.10 21.27; H123 1.89 5.06 21.56; H124 3.42 5.94 21.77; H125 3.44 4.18 21.56; C126 -0.55 2.78 20.88; H127 -1.31 2.00 21.05; H128 -0.21 3.12 21.86; H129 -1.00 3.61 20.33; C130 2.70 0.94 20.88; H131 2.82 1.41 21.85; H132 2.42 -0.11 21.06; H133 3.64 0.97 20.33"}, "run_times": ["relaxations with the learned potential PET-MAD and D3(BJ) (120 atoms): 22 s on 8 vCPUs (Intel Xeon).", "search for the step's paths with the learned potential PET-MAD and D3(BJ) (133 atoms): 3,708 s on 16 vCPUs (AMD EPYC).", "r²SCAN+rVV10 relaxation in our DFT code, with the learned potential PET-MAD choosing the steps, 2 runs (120 to 133 atoms): 59 to 112 s each on 16 vCPUs (AMD EPYC).", "r²SCAN+rVV10 single point in our DFT code, with a search for lower electronic states, 4 runs (120 to 133 atoms): 212 to 593 s each on 16 vCPUs (AMD EPYC, AMD EPYC 9755, Intel Xeon).", "r²SCAN+rVV10 relaxation of a molecule in our DFT code, with the learned potential PET-MAD choosing the steps (13 atoms): 17 s on 8 vCPUs (AMD EPYC).", "r²SCAN+rVV10 single point of a molecule in our DFT code, with a search for lower electronic states (13 atoms): 26 s on 8 vCPUs (AMD EPYC).", "r²SCAN+rVV10 search for saddles and their ends in our DFT code, with the learned potential PET-MAD choosing the steps (133 atoms): 10,018 s on 16 vCPUs (Intel Xeon).", "rev-vdW-DF2 single point of a molecule in our DFT code, with a search for lower electronic states (13 atoms): 21 s on 8 vCPUs (AMD EPYC).", "RPBE single point of a molecule in our DFT code, with a search for lower electronic states (13 atoms): 12 s on 8 vCPUs (AMD EPYC).", "HSE06-D3(BJ) single point of a molecule in our DFT code, with a search for lower electronic states (13 atoms): 28 s on 8 vCPUs (AMD EPYC).", "rev-vdW-DF2 single point in our DFT code, with a search for lower electronic states (120 atoms): 147 s on 16 vCPUs (AMD EPYC).", "RPBE single point in our DFT code, with a search for lower electronic states (120 atoms): 125 s on 16 vCPUs (AMD EPYC).", "HSE06-D3(BJ) single point in our DFT code, with a search for lower electronic states (120 atoms): 27 s on one H200.", "rev-vdW-DF2 single points on 2 structures in our DFT code, with a search for lower electronic states (133 atoms): 868 s on 16 vCPUs (Intel Xeon).", "RPBE single points on 2 structures in our DFT code, with a search for lower electronic states (133 atoms): 602 s on 16 vCPUs (AMD EPYC 9755).", "HSE06-D3(BJ) single points on 2 structures in our DFT code, with a search for lower electronic states (133 atoms): 2,573 s on 16 vCPUs (AMD EPYC).", "r²SCAN+rVV10 force constants by finite differences in our DFT code, 3 runs (120 to 133 atoms): 658 to 2,416 s each on 16 vCPUs (AMD EPYC, Intel Xeon).", "r²SCAN+rVV10 force constants by finite differences in our DFT code (13 atoms): 245 s on 8 vCPUs (AMD EPYC)."]}